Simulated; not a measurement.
{"formula": "CdOsBr6", "space_group": "C2/m", "property": "Mössbauer parameters", "of": {"nucleus": "189Os"}, "method": {"name": "r²SCAN+rVV10", "program": "dft", "known_error": "These runs use the DFT code's usual PAW data, as the ground state did."}, "notes": ["The parameters are for atoms at rest. Velocities are for the γ ray of 36.2 keV. The coupling is eQVzz, for the ground level's tabulated quadrupole moment Q of +860 mb (Stone, IAEA, INDC(NDS)-0833, 2021).", "The hyperfine field rests on the calculated magnetic order, leaves out its orbital and dipolar parts, which can be as large, and isn't given as a value. It has hardly been tested at this nucleus, and may be several times off.", "The isomer shift is against a source of ¹⁸⁹Ir, from the density at the nucleus by a straight line that is fitted to the measured shifts of 5 sites. So few sites, none of them in an alloy, make the known error itself unsure, and three of them are complex ions, which we calculated in salts of our own choice. We haven't compared this nucleus's calculated couplings with measured ones.", "Spin–orbit coupling is left out, which can move the gradients at and beside Os. In our tests it moved some heavy elements' by next to nothing, and Bi's in Bi₂Se₃ by over half.", "The gradients are those of the magnetic state, whose order, uneven filling of the orbitals or slight distortion can give a site a gradient or an asymmetry that the structure's symmetry forbids.", "The gradient at Os depends on how its open d shell is filled, which spin–orbit coupling, left out here, can change. In our tests on four salts of Fe with nearly degenerate d orbitals, the splittings were mostly 1.6 to 3 times too large.", "The remaining notes are on the crystal's structure and ground state.", "Without a U, the gap in r²SCAN+rVV10 of a compound with moments on an open d shell can be several times too narrow.", "With spin–orbit coupling a gap in r²SCAN+rVV10 is usually too narrow, so it needn't be nearer the real one than the gap without.", "The magnetic orders were compared without spin–orbit coupling, which is strong on Os, and can change which is lowest.", "r²SCAN+rVV10 can choose the wrong magnetic order, or give one to a crystal that really has none."], "caution": "The crystal's structure or ground state is in some doubt; see the notes after the results.", "values": {"sites": {"Os": {"isomer_shift_mm_per_s": 1.03, "quadrupole_coupling_mm_per_s": 18.99, "Vzz_1e21_V_per_m2": 26.7, "asymmetry": 0.04, "Vzz_axis": "towards a neighbouring Br", "contact_hyperfine_field_T": null}}}, "structure": {"cell": {"a": 6.686, "b": 11.091, "c": 6.605, "beta": 109.97}, "sites": [["Cd", "2a", 0, 0, 0], ["Os", "2d", 0, 0.5, 0.5], ["Br", "4i", 0.2722, 0, 0.7202], ["Br", "8j", 0.2291, 0.3409, 0.7379]], "relaxed_in": "r²SCAN+rVV10", "starting_structure": "a calculated one from the Alexandria database"}, "ground_state": {"method": "r²SCAN+rVV10", "program": "dft", "energy_above_hull_meV_per_atom": 47, "magnetic_order": "antiferromagnetic"}, "notes_on_the_results": {"notes": ["At Os the calculation gives a contact hyperfine field of size 41.2 T.", "By Löwdin's projections in the DFT code, Os's d orbitals hold 6.54 electrons, and dxy + dx²−y² − (dxz + dyz)/2 − dz² is +0.54, with z along the axis of Vzz. These counts move charge from anions to cations, so they compare only between sites with like neighbours, and to about 0.03 electron. A positive imbalance makes Vzz more positive, but uneven p orbitals, which aren't counted, often outweigh it.", "The remaining notes are on the crystal's structure and ground state.", "By the formula's charges, its Os has four 5d electrons, and in an octahedron spin–orbit coupling usually leaves such an ion with no moment (J = 0). So the real crystal may well have no moments on Os, and no order of them. In our tests K₂OsBr₆ and Ba₂YIrO₆ kept their moments even with the coupling, though both are really non-magnetic (Warzanowski et al., doi:10.1103/PhysRevB.108.125120, 2023; and Hammerath et al., arXiv:1707.06027, 2017)."]}, "run_times": {"this_property": ["r²SCAN+rVV10 single point with electric field gradients (16 atoms, 96 k-points, spin-polarised): 25 s on 16 vCPUs (Intel Xeon).", "r²SCAN+rVV10 single point (16 atoms, 96 k-points, spin-polarised): 61 s on 16 vCPUs (Intel Xeon).", "Together these used 23 vCPU-minutes."]}}